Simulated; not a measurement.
{"formula": "C17H9Cl2NO3Zn", "space_group": "P-1", "property": "relaxed structure and formation energy", "method": {"name": "r²SCAN+rVV10", "program": "dft", "known_error": "On molecular and organic crystals with hydrogen in our tests, none with a Hubbard U, it put 14 formation energies 0.1 eV per atom below their measured enthalpies, and made volumes 5% too small, on average. Its competing phases and elements may have used any of our builds. Put on one zero, their energies agreed within 0.13 meV per atom in nine of ten, but about one magnetic run in fifty ended in another state."}, "notes": ["The hull is built from a list of measured and predicted phases of these elements, in the same method. Most of those were relaxed by a learned potential and then loosely by DFT, which in a few left the potential's cell as it was.", "The formation energy leaves out zero-point energy, which matters with so much hydrogen.", "The cohesive energy is relative to free atoms, and not to free molecules.", "An organic compound can lie far above the hull and still keep, since its bonds change only over high barriers.", "The groups are judged by their atoms' distances, and leave out bonds to metals.", "A label such as H1 counts that element's sites, in the structure's order.", "The formation energy is relative to N₂ molecules, H₂ molecules, hcp Zn, graphite, O₂ molecules and Cl₂ molecules.", "Our list of phases has no other structure of this formula, so none was compared."], "caution": "Some of these results are doubtful; see the notes after them.", "structure": {"cell": {"a": 8.064, "b": 9.239, "c": 9.807, "alpha": 99.24, "beta": 97.46, "gamma": 91.99}, "sites": [["N", "2i", 0.0567, 0.3407, 0.2059], ["H", "2i", 0.018, 0.1445, 0.6165], ["H", "2i", 0.1141, 0.5981, 0.9463], ["H", "2i", 0.1231, 0.3418, 0.8242], ["H", "2i", 0.2391, 0.9268, 0.8526], ["H", "2i", 0.4106, 0.9812, 0.7673], ["H", "2i", 0.3744, 0.8654, 0.2736], ["H", "2i", 0.3655, 0.6183, 0.1299], ["H", "2i", 0.4359, 0.0846, 0.4972], ["H", "2i", 0.4725, 0.5758, 0.7901], ["Zn", "2i", 0.1324, 0.1434, 0.0971], ["C", "2i", 0.0392, 0.5603, 0.846], ["C", "2i", 0.0433, 0.4177, 0.777], ["C", "2i", 0.0555, 0.7736, 0.4266], ["C", "2i", 0.0546, 0.628, 0.3528], ["C", "2i", 0.1563, 0.8034, 0.5513], ["C", "2i", 0.155, 0.5214, 0.4098], ["C", "2i", 0.1502, 0.3806, 0.3304], ["C", "2i", 0.2554, 0.6975, 0.6075], ["C", "2i", 0.2595, 0.5547, 0.5413], ["C", "2i", 0.2524, 0.2666, 0.3793], ["C", "2i", 0.2983, 0.9094, 0.758], ["C", "2i", 0.359, 0.4432, 0.5953], ["C", "2i", 0.3528, 0.3011, 0.5148], ["C", "2i", 0.4501, 0.7812, 0.3105], ["C", "2i", 0.4439, 0.6413, 0.2302], ["C", "2i", 0.4474, 0.1911, 0.5633], ["C", "2i", 0.4628, 0.4693, 0.7244], ["O", "2i", 0.1816, 0.932, 0.6403], ["O", "2i", 0.2515, 0.1444, 0.3032], ["O", "2i", 0.3414, 0.7593, 0.7298], ["Cl", "2i", 0.1073, 0.8836, 0.081], ["Cl", "2i", 0.3454, 0.2209, 0.9979]], "relaxed_in": "r²SCAN+rVV10", "before_relaxation": {"source": "a measured one from the Crystallography Open Database", "space_group": "P-1", "cell": {"a": 8.309, "b": 9.216, "c": 10.173, "alpha": 99.4, "beta": 100.22, "gamma": 93.12}, "sites": [["N", "2i", 0.0679, 0.3371, 0.2038], ["H", "2i", 0.016, 0.1677, 0.6101], ["H", "2i", 0.0976, 0.597, 0.9325], ["H", "2i", 0.1106, 0.3658, 0.8189], ["H", "2i", 0.2373, 0.9247, 0.8342], ["H", "2i", 0.3806, 0.975, 0.7648], ["H", "2i", 0.3843, 0.8417, 0.2761], ["H", "2i", 0.3849, 0.614, 0.1427], ["H", "2i", 0.4575, 0.1091, 0.5093], ["H", "2i", 0.4588, 0.5637, 0.7812], ["Zn", "2i", 0.1401, 0.1434, 0.0933], ["C", "2i", 0.032, 0.5673, 0.8472], ["C", "2i", 0.041, 0.4286, 0.7788], ["C", "2i", 0.0499, 0.7639, 0.4249], ["C", "2i", 0.0532, 0.6201, 0.3507], ["C", "2i", 0.1464, 0.7965, 0.5479], ["C", "2i", 0.1551, 0.517, 0.4078], ["C", "2i", 0.1577, 0.3798, 0.328], ["C", "2i", 0.2476, 0.6939, 0.606], ["C", "2i", 0.2568, 0.554, 0.5403], ["C", "2i", 0.2645, 0.2703, 0.3771], ["C", "2i", 0.2843, 0.9064, 0.7529], ["C", "2i", 0.3583, 0.4451, 0.5951], ["C", "2i", 0.3604, 0.306, 0.5141], ["C", "2i", 0.4481, 0.7707, 0.3086], ["C", "2i", 0.4493, 0.6343, 0.2293], ["C", "2i", 0.4573, 0.2005, 0.5638], ["C", "2i", 0.4569, 0.4728, 0.7254], ["O", "2i", 0.1679, 0.926, 0.6385], ["O", "2i", 0.2724, 0.1528, 0.3012], ["O", "2i", 0.3284, 0.7585, 0.7303], ["Cl", "2i", 0.1058, 0.8878, 0.0845], ["Cl", "2i", 0.3374, 0.2249, 0.996]]}}, "values": {"formation_energy_eV_per_atom": -0.254, "energy_above_hull_meV_per_atom": 237, "cohesive_energy_eV_per_atom": 5.4, "band_gap_eV": 1.66, "gap_is_direct": false, "least_direct_gap_eV": 1.81, "density_g_per_cm3": 1.91, "volume_Å3_per_atom": 10.82, "magnetic_order": "none", "covalent_groups_of_non_metals_per_formula_unit": {"C17H9NO3": 1}, "dimensions_of_bonding": 0, "is_polar": false, "nearest_neighbours_Å": {"H–C": 1.08, "C–O": 1.25, "N–C": 1.34, "C–C": 1.36, "N–Zn": 2.11, "Zn–Cl": 2.23}, "neighbours": {"N": "2 C at 1.34 Å (119° apart) and 1 Zn at 2.11 Å", "H1, H2, H3, H4, H5, H6, H7, H8 and H9": "1 C at 1.08 to 1.09 Å", "Zn": "1 N at 2.11 Å, 1 O at 2.12 Å and 3 Cl (1 at 2.23, 1 at 2.38 and 1 at 2.41 Å) [ZnNOCl₃ square pyramid]", "C1": "1 H at 1.08 Å, 1 N at 1.34 Å and 1 C at 1.38 Å (N–C–C 123°)", "C2, C3, C14, C15, C16 and C17": "1 H at 1.08 to 1.09 Å and 2 C at 1.36 to 1.42 Å (C–C–C 116 to 121°)", "C4, C6, C9, C12 and C13": "3 C at 1.38 to 1.45 Å", "C5, C8 and C10": "1 O at 1.25 to 1.35 Å and 2 C at 1.36 to 1.46 Å", "C7": "1 N at 1.34 Å and 2 C at 1.40 and 1.46 Å", "C11": "2 H at 1.09 Å (112° apart) and 2 O at 1.43 and 1.44 Å (O–C–O 106°)", "O1 and O3": "2 C at 1.33 to 1.44 Å (108° apart)", "O2": "1 C at 1.25 Å and 1 Zn at 2.12 Å (C–O–Zn 113°)", "Cl1": "2 Zn at 2.38 and 2.41 Å (93° apart)", "Cl2": "1 Zn at 2.23 Å"}, "shortest_distances_of_other_pairs_Å": {"Zn–Zn": 3.48}, "lowest_mixture_of_other_formulas": [{"formula": "C", "share_of_atoms": 0.515}, {"formula": "H2O", "space_group": "R-3", "share_of_atoms": 0.182, "formation_energy_eV_per_atom": -1.067, "structure_is_from": "the Materials Project"}, {"formula": "NH4Cl", "space_group": "P-43m", "share_of_atoms": 0.182, "formation_energy_eV_per_atom": -0.706, "structure_is_from": "the Materials Project"}, {"formula": "Zn(OH)Cl", "space_group": "P2_1/c", "share_of_atoms": 0.121, "formation_energy_eV_per_atom": -1.396, "structure_is_by_analogy": true}], "energy_above_that_mixture_meV_per_atom": 237}, "measured": ["Measured at an unlisted temperature: a = 8.309 Å, b = 9.216 Å, c = 10.173 Å, α = 99.40°, β = 100.22° and γ = 93.12° (Liu et al., Dalton Transactions, 2009; COD 7002997). The relaxed volume is 5.3% smaller. In the measured cell, the relaxed fractional coordinates put every atom but H within 0.20 Å of its measured place, and every H within 0.28 Å. A measured place of H is often rough, above all where it was found with X-rays, which hardly see H and put it too near the atom that it is bonded to."], "notes_on_the_results": {"notes": ["DFT reaches this structure both by itself and after a learned potential has taken the relaxation's first steps. No distortion of lower symmetry was looked for, except any that an order of spins or orbitals brings, so the crystal may be unstable against one.", "Its volume ends 5% smaller than in the measured structure from which it began. The calculation leaves out thermal and zero-point expansion.", "Through its 1 N, 1 O and 3 Cl, Zn shares an edge with 1 Zn. That count leaves out C.", "The strongest bonds, judged by their lengths, form separate Zn₂C₃₄O₆N₂H₁₈Cl₄ groups, and the shortest contact between those is H–H at 1.91 Å. Between atoms other than H it is C–C at 3.29 Å.", "No moments survive from a start with parallel spins.", "The band gap is indirect, from the zone-boundary point k = (0.5, 0, −0.5) to the zone-boundary point k = (0, 0.5, 0). The least direct gap lies at a point near k = (0.25, 0.19, 0.08). Here k is in the reciprocal axes of the conventional cell.", "In our tests on crystals of molecules, so narrow a gap in r²SCAN+rVV10 was typically 25 to 40% narrower than HSE06's, which may itself be too narrow."]}, "run_times": {"relaxation_and_ground_state": ["The learned potential PET-MAD, first guess at the structure, which DFT may not use (66 atoms): 44 s on 4 vCPUs (AMD EPYC).", "r²SCAN+rVV10 single point, 2 runs (66 atoms, 18 k-points, spin-polarised): 14 to 16 s each on 16 vCPUs (AMD EPYC).", "r²SCAN+rVV10 relaxation, 5 runs (66 atoms): from 10 s (18 k-points, 2 steps) to 53 s (12 k-points, 11 steps) on 16 vCPUs, summing to 2.4 min.", "r²SCAN+rVV10 single point with band energies, 3 runs (66 atoms, 18 k-points): from 14 s (bands at 15 k-points) to 24 s (bands at 95 k-points) on 16 vCPUs (AMD EPYC), summing to 59 s.", "Together these used 65 vCPU-minutes."]}}